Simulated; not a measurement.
{"formula": "Ti4GeSi7", "space_group": "P-1", "property": "vacancy", "of": {"defect": "Ge vacancy", "charge": 0}, "method": {"name": "r²SCAN supercell, relaxed in a fixed cell", "program": "dft", "known_error": "In 25 pure metals the vacancy's energy was 0.3 eV from the measured one on average and up to 1.1 eV off; no alloy or metallic compound was checked, and of magnetic compounds only two oxides, whose O vacancies were 0.3 and 0.9 eV too high."}, "notes": ["It is in a supercell of 96 atoms that repeats every 11.2 Å."], "caution": "Some of these results are doubtful; see the notes after them.", "structure": {"cell": {"a": 7.152, "b": 7.91, "c": 7.931, "alpha": 89.77, "beta": 63.2, "gamma": 63.12}, "sites": [["Ti", "2i", 0.0044, 0.2903, 0.4467], ["Ti", "2i", 0.2472, 0.7085, 0.0511], ["Ti", "2i", 0.2579, 0.29, 0.9482], ["Ti", "2i", 0.4922, 0.7085, 0.553], ["Ge", "2i", 0.0746, 0.3806, 0.7202], ["Si", "2i", 0.062, 0.9993, 0.6249], ["Si", "2i", 0.175, 0.6223, 0.7817], ["Si", "2i", 0.1875, -0.0003, 0.8752], ["Si", "2i", 0.3129, 0.9994, 0.1247], ["Si", "2i", 0.3279, 0.3776, 0.2205], ["Si", "2i", 0.4295, 0.6127, 0.2782], ["Si", "2i", 0.4366, 0.0002, 0.3748]], "relaxed_in": "r²SCAN", "starting_structure": "an ordered model of a disordered alloy, made by putting other elements into a structure from the Materials Project or the Crystallography Open Database and relaxing it with the learned potential PET-OMat"}, "values": {"formation_energy_with_its_atom_put_in_its_element_eV": 0.46, "the_same_with_no_atom_moved_eV": 1.15, "element_as": "Ge (space group Fd-3m)", "change_of_net_moment_muB": 0.0}, "ground_state": {"method": "r²SCAN", "program": "dft", "energy_above_hull_meV_per_atom": 21, "magnetic_order": "none"}, "notes_on_the_results": {"notes": ["Relaxing moves the nearest atoms: 2 Si by 0.38 Å inwards on average; 6 Ti by 0.03 Å outwards on average. The only distance that shortens by 0.4 Å or more, to under 3.6 Å, is Si–Si, from 3.60 to 3.16 Å.", "A learned potential (PET-OMat) gave DFT its first guess, and found no other low minimum by pushing the atoms around this vacancy. From the undistorted crystal, DFT reached the same energy.", "The crystal lies above a mixture that has elemental Ge, so Ge's chemical potential in it may be above the element's, which would raise the energy by as much."]}, "run_times": {"this_property": ["The learned potential PET-OMat, relaxations of a supercell with a vacancy (95 atoms, 1 defect position): 31 s on 16 vCPUs (Intel Xeon).", "r²SCAN relaxation in a fixed cell, 3 runs (12 k-points): from 59 s (96 atoms, 4 steps) to 83 s (95 atoms, 6 steps) on 16 vCPUs (AMD EPYC), summing to 3.7 min.", "r²SCAN single point, 8 runs: from 8 s (24 atoms, 48 k-points) to 5.2 min (95 atoms, 100 k-points) on 16 vCPUs (AMD EPYC), summing to 14 min.", "Together these used 4.8 vCPU-hours.", "Its runs, timed or not, include those on the perfect crystal, but not any shared ones behind its element's energy."]}}